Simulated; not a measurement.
{"formula": "Mo3Se4", "space_group": "R-3", "property": "surface energy and work function", "of": {"face": "(0 1 -1 2)", "termination": "Se, with Se at 0.33 Å and Mo at 0.98 Å beneath it as cut"}, "method": {"name": "r²SCAN on a slab", "program": "dft", "known_error": "In our r²SCAN tests, work functions were 0.2 eV too low on average and up to 0.7 (37 faces of 16 crystals), and five elements' mean surface energies within 21% of measurement; compounds' are untested."}, "notes": ["The surface stress is rough: in our test on one face of a metal, it went from 0.8 to 1.9 N/m with the mesh and the thickness.", "The cut isn't flat, but goes round some atoms.", "The cut breaks 6.1 Mo–Se (2.68 Å) bonds per nm², for the two new faces together.", "The slab is bare and stoichiometric. A learned potential (PET-OMat) chose its cut and starting positions, from which r²SCAN relaxed it. A reconstruction may have been missed, and no other thickness was tried."], "caution": "The crystal's structure or ground state is in some doubt; see the notes after the results.", "values": {"surface_energy_J_per_m2": 0.42, "work_function_eV": 5.41, "tensile_surface_stress_averaged_over_directions_N_per_m": 0.1, "outer_atoms_move_out_from_slab_middle_A": {"Se": 0.03}}, "structure": {"cell": {"a": 9.731, "c": 11.362}, "sites": [["Mo", "18f", 0.0148, 0.164, 0.3993], ["Se", "6c", 0, 0, 0.2208], ["Se", "18f", 0.0118, 0.3751, 0.25]], "relaxed_in": "r²SCAN", "starting_structure": "a measured one from the Crystallography Open Database", "slab": {"atoms": 42, "thickness_A": 14.1, "surface_cell": {"a": 6.78, "b": 9.73, "gamma": 90.0}}}, "ground_state": {"method": "r²SCAN", "program": "dft", "energy_above_hull_meV_per_atom": 38, "magnetic_order": "none"}, "notes_on_the_results": {"notes": ["The remaining notes are on the crystal's structure and ground state.", "Its volume ends 5% larger than in the measured structure from which it began, which is beyond the usual error."]}, "run_times": {"this_property": ["The learned potential PET-OMat, first guess at the structure, which DFT may not use (14 atoms): 11 s on 4 vCPUs (AMD EPYC).", "The learned potential PET-OMat, screening and relaxations of candidate slabs, 3 runs (at most 112 atoms): from 91 s (1 face) to 5.9 min (15 faces) on 16 vCPUs (AMD EPYC), summing to 9.7 min.", "r²SCAN relaxation in a fixed cell, 3 runs (cell with vacuum): from 77 s (28 atoms, 36 k-points, 8 steps) to 2.2 min (42 atoms, 24 k-points, 8 steps) on 16 vCPUs (AMD EPYC), summing to 5.2 min.", "r²SCAN single point, 6 runs: from 40 s (14 atoms, 672 k-points) to 87 s (42 atoms, 48 k-points, cell with vacuum) on 16 vCPUs (AMD EPYC), summing to 5.7 min.", "Together these used 5.5 vCPU-hours.", "These runs were for 3 cuts of its faces together."]}}